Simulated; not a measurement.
{"formula": "BaAg2SnSeS3", "space_group": "P1", "property": "point defect", "of": {"defect": "N on Se's site"}, "method": {"name": "DD-RSH-CAM supercell at one k-point, with the atoms held where r²SCAN+rVV10 left them after a search in PBEsol, and corrected for its size", "program": "VASP 6.6.1, with our DFT code for the band gap and the permittivities, and pydefect 0.10.1 for the correction", "known_error": "Four deep acceptors' levels were 0.4 to 1.2 eV deeper than measured."}, "notes": ["Charges from +1 to −1 were calculated, in a supercell of 48 atoms whose images lie 10.9 Å apart. There, at one mean-value k-point, away from Γ, VASP relaxed eight defect structures with PBEsol, and then, with r²SCAN+rVV10, the best at each charge that the defect held. A relaxation stops, often at its first step in the second functional, once it is predicted to gain under 4 meV more in the first or 8 meV in the second, and that gain is counted. One that runs out of steps may have up to 50 meV left. The size correction (after Kumagai and Oba) uses a static permittivity of 10.1 to 14.6 by axis.", "Only the nearest neighbours are listed, so longer bonds may be left out.", "A shallow level's depth isn't the hybrid's own, since the model takes its mass and permittivity from the study in r²SCAN.", "The remaining notes are on the crystal's structure and ground state.", "r²SCAN+rVV10 puts Cu's and Ag's filled d levels too high, so such a compound's gap is typically 0.6 to 1.1 eV too narrow, and can close."], "caution": "Some of these results are doubtful; see the notes after them.", "structure": {"cell": {"a": 6.4, "b": 6.44, "c": 6.487, "alpha": 115.2, "beta": 111.86, "gamma": 101.19}, "sites": [["Ag", "1a", 0, 0, 0], ["Ag", "1a", 0.3861, 0.356, 1.0005], ["Ba", "1a", 0.7019, 0.1931, 0.512], ["Sn", "1a", 0.1956, 0.6853, 0.4907], ["Se", "1a", 0.2312, 0.7214, 0.9069], ["S", "1a", 0.1741, 0.0612, 0.5101], ["S", "1a", 0.5612, 0.6531, 0.4849], ["S", "1a", 0.8306, 0.3162, 0.105]], "relaxed_in": "r²SCAN+rVV10", "starting_structure": "a calculated one from the Open Quantum Materials Database"}, "values": {"host_band_gap_eV": 1.69, "stable_charges": [0, -1], "transition_levels": [{"charges": "0/-1", "above_valence_band_eV": 0.04, "below_conduction_band_eV": 1.65, "kind": "shallow acceptor"}]}, "ground_state": {"method": "r²SCAN+rVV10", "program": "our DFT code", "energy_above_hull_meV_per_atom": 4, "magnetic_order": "none"}, "notes_on_the_results": {"notes": ["VASP then ran DD-RSH-CAM on two of the defect's structures and on the perfect cell, with the atoms held. Those are the states that were stable in r²SCAN or might become so, and the hybrid hasn't tested any other charge. The valence-band top is the perfect cell's highest level, moved by r²SCAN's step from its k-point to the true top, and the gap of 1.7 eV is DD-RSH-CAM's by our DFT code. These values leave out spin–orbit coupling, which hardly changes the ground state's gap. DD-RSH-CAM's share of exact exchange falls from 100% at short range to 16% at long range, which is the inverse of the crystal's electronic permittivity, and is half way between at 0.4 Å.", "As the Fermi level rises through the gap, the defect's charge goes from 0 to −1. (0/−1) is shallow: no deeper state of its hole was found, and a hydrogen-like model with a calculated band mass of 0.44 free-electron masses binds it by roughly 0.042 eV. No positive state was found to be stable in the gap.", "Counting from the valence-band top, the study from r²SCAN+rVV10's energies, in HSE06's gap of 1.2 eV, has (0/−1) shallow, about 0.042 eV from the valence-band top by a hydrogen-like model.", "At a charge of −1, it has 1 Sn at 2.02 Å, 2 Ag at 2.20 to 2.30 Å and 2 Ba at 2.87 to 3.22 Å, where Se had 1 Sn at 2.53 Å, 2 Ag at 2.56 to 2.93 Å and 2 Ba at 3.35 Å, and one Ag atom has moved 0.8 Å towards the defect's site.", "At a charge of 0, DD-RSH-CAM leaves a force of 1.1 eV/Å, net of any in the perfect cell, on an atom of a localised state that misses being stable by 0.35 eV, so that state might gain up to some tenths of an eV by relaxing."]}, "run_times": {"this_property": ["Our DFT code, r²SCAN DFPT permittivity and Born charges with their ground state (8 atoms, 5×5×5 k-mesh, further k-points of its own for the field's response): 62 s on 16 vCPUs (AMD EPYC).", "Our DFT code, RPA@r²SCAN dielectric matrix at one q-point with its ground state (8 atoms, 4 k-points, 850 empty bands, 150 eV screening cutoff): 25 s on 16 vCPUs (AMD EPYC).", "Our DFT code, DD-RSH-CAM single point (8 atoms, 100 k-points): 3.5 min on 16 vCPUs (AMD EPYC).", "Our DFT code, DD-RSH-CAM's screened stand-in single point with band energies (8 atoms, 100 k-points, bands at 1 k-point): 6.1 min on 16 vCPUs (AMD EPYC).", "Our DFT code, r²SCAN single point (8 atoms, 4×4×4 k-mesh): 13 s on 4 vCPUs (AMD EPYC).", "Our DFT code, r²SCAN single point (8 atoms, 6×6×6 k-mesh): 13 s on 16 vCPUs (AMD EPYC).", "Our DFT code, r²SCAN single point with band energies (8 atoms, 5×5×5 k-mesh, bands at 373 k-points): 24 s on 16 vCPUs (AMD EPYC).", "Our DFT code, r²SCAN single point with band energies, 2 runs (8 atoms, 5×5×5 k-mesh): 21 s (bands at 15 k-points) and 25 s (bands at 30 k-points) on 4 vCPUs (AMD EPYC).", "Our DFT code, HSE06 single point with band energies (8 atoms, 100 k-points, bands at 2 k-points): 5.1 min on 16 vCPUs (AMD EPYC).", "Our DFT code, r²SCAN single point with band energies (8 atoms, 5×5×5 k-mesh, bands at 4 k-points): 26 s on 4 vCPUs (AMD EPYC).", "Our DFT code, r²SCAN DFPT Γ-point phonons, permittivity and Born charges with their ground state (8 atoms, 5×5×5 k-mesh, further k-points of its own for the field's response): 73 s on 16 vCPUs (AMD EPYC).", "pydefect, finite-size charge corrections, 9 runs: 2 to 3 s each on 4 vCPUs (AMD EPYC), summing to 24 s.", "Its runs, timed or not, include those on the perfect crystal, and the semilocal search for the defect's structures."]}}